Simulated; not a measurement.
{"formula": "Sr2ZnWO6", "space_group": "I4/m", "property": "refractive index and optical absorption", "method": {"name": "r²SCAN by independent particles, moved to HSE06's gap, without excitons, local fields, phonons or spin–orbit coupling", "program": "dft", "known_error": "In our tests on 54 crystals with direct gaps over 1.2 eV, it missed the refractive index measured below the gap by 3% on average, while Abbe numbers were about a quarter too high, and absorption near the edge was often only half the measured."}, "notes": ["If p, d or f levels of W form a band edge, spin–orbit coupling mixes them, which can brighten a weak or forbidden transition, though not one that parity forbids.", "The onsets share the error of HSE06's gap. In our tests on 35 oxides of early transition metals to which it gave over 4 eV, HSE06's gap was always wider than the measured one, mostly an edge of absorption, by 1.0 eV on average.", "Coordinates of k are in the reciprocal axes of the conventional cell.", "The remaining notes are on the crystal's structure and ground state.", "In a wide-gap oxide of Ti, V, Nb, Ta, Mo or W, the gap in r²SCAN is typically 0 to 15% below the measured edge of absorption, by our tests."], "caution": "Some of these results are doubtful; see the notes after them.", "structure": {"cell": {"a": 5.575, "c": 8.031}, "sites": [["Sr", "4d", 0, 0.5, 0.25], ["Zn", "2a", 0, 0, 0], ["W", "2b", 0, 0, 0.5], ["O", "4e", 0, 0, 0.2608], ["O", "8h", 0.2187, 0.3024, 0]], "relaxed_in": "r²SCAN", "starting_structure": "a calculated one from the Materials Project"}, "values": {"refractive_index_at_long_wavelengths": 2.09, "electronic_permittivity": 4.36, "refractive_index_at_589_nm": 2.14, "refractive_index_at_589_nm_by_polarisation": {"across c": 2.14, "along c": 2.15}, "birefringence_at_long_wavelengths": 0.005, "birefringence_at_589_nm": 0.003, "abbe_number": 27, "onset_of_direct_absorption_at_1_per_μm_eV": 4.73, "onset_above_band_gap_eV": 0.13, "onset_of_direct_absorption_at_10_per_μm_eV": 4.83, "direct_absorption_at_589_nm_per_μm": 0, "efficiency_of_an_ideal_solar_cell_0.5_μm_thick_by_direct_absorption_percent": 0.0}, "ground_state": {"method": "r²SCAN", "program": "dft", "energy_above_hull_meV_per_atom": 0, "magnetic_order": "none"}, "notes_on_the_results": {"notes": ["Every transition is moved up by 1.08 eV, which makes the least direct gap 4.73 eV, as in HSE06. The band gap in HSE06 is 4.60 eV, and without phonons nothing is absorbed between the two.", "The transition across r²SCAN's least direct gap, at the zone-boundary point k = (0.5, 0, 0.5), is weak: its Kane energy 2|p|²/m is 0.86 eV, as a mean over polarisations (1.2 across c and 0.24 along c). The first transition at that point whose mean Kane energy is 1 eV or more lies 1.27 eV higher. But absorption is strong just above that gap, so the transition across the least direct gap doesn't describe the edge.", "The polarisations' onsets lie close together: their spread, from where one reaches 1 per μm to where all do, is 0.02 eV.", "Up to 12 eV, the mean ε₂, smoothed, has peaks of 7.7 at 6.2 eV, 4.7 at 9.9 eV and 4.6 at 11.0 eV.", "Spin–orbit coupling, which is left out, narrows the least direct gap by 0.05 eV, and may move the onsets by as much."]}, "run_times": {"this_property": ["HSE06 single point with band energies (10 atoms, 4×4×4 k-mesh, bands at 4 k-points): 16 s on 16 vCPUs (AMD EPYC).", "r²SCAN single point with independent-particle optics, 2 runs (10 atoms, 5×5×5 k-mesh): 8 s (1 k-point for the optics, 33 empty bands) and 1.7 min (44 empty bands) on 4 vCPUs (AMD EPYC).", "Together these used 12 vCPU-minutes."]}}